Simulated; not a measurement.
{"formula": "RbOsF6", "space_group": "R-3m", "property": "refractive index and optical absorption", "method": {"name": "r²SCAN by independent particles, moved to HSE06's gap, without excitons, local fields, phonons or spin–orbit coupling", "program": "dft", "known_error": "We have no test on magnets, and in our tests on 54 other crystals with direct gaps over 1.2 eV, it missed the refractive index measured below the gap by 3% on average."}, "notes": ["In a magnet one shift for all transitions is crude, and those within an ion's own shell, which colour many such crystals, are missing. If p, d or f levels of Os form a band edge, spin–orbit coupling mixes them, which can brighten a weak or forbidden transition, though not one that parity forbids.", "Spin–orbit coupling, which is left out, may change the gap and this spectrum.", "The onsets share the error of HSE06's gap. In our one test on a magnet of a 4d or 5d metal HSE06's gap was about 2 eV wider than the measured one, and in 44 magnetic insulators of 3d metals it missed by 0.7 eV on average.", "The remaining notes are on the crystal's structure and ground state.", "With spin–orbit coupling a gap in r²SCAN is usually too narrow, so it needn't be nearer the real one than the gap without.", "The magnetic orders were compared without spin–orbit coupling, which is strong on Os, and can change which is lowest.", "r²SCAN can choose the wrong magnetic order, or give one to a crystal that really has none."], "caution": "The crystal's structure or ground state is in some doubt; see the notes after the results.", "values": {"refractive_index_at_long_wavelengths": 1.57, "electronic_permittivity": 2.45, "refractive_index_at_589_nm": 1.58, "refractive_index_at_589_nm_by_polarisation": {"across c": 1.58, "along c": 1.6}, "birefringence_at_long_wavelengths": 0.016, "birefringence_at_589_nm": 0.017, "abbe_number": 41, "onset_of_direct_absorption_at_1_per_μm_eV": 3.83, "onset_above_band_gap_eV": 0.0, "onset_of_direct_absorption_at_10_per_μm_eV": 3.86, "direct_absorption_at_589_nm_per_μm": 0, "efficiency_of_an_ideal_solar_cell_0.5_μm_thick_by_direct_absorption_percent": 0.1}, "structure": {"cell": {"a": 7.733, "c": 7.623}, "sites": [["Rb", "3a", 0, 0, 0], ["Os", "3b", 0, 0, 0.5], ["F", "18h", 0.1136, 0.8864, 0.6468]], "relaxed_in": "r²SCAN", "starting_structure": "a calculated one from the Alexandria database"}, "ground_state": {"method": "r²SCAN", "program": "dft", "energy_above_hull_meV_per_atom": 0, "magnetic_order": "antiferromagnetic"}, "notes_on_the_results": {"notes": ["Every transition is moved up by 1.55 eV, which makes the least direct gap 3.83 eV, as in HSE06. That is also its band gap.", "The transition across r²SCAN's least direct gap is forbidden or nearly so: its Kane energy 2|p|²/m is under 0.01 eV. No transition at that point up to 3.0 eV higher has a mean Kane energy of 1 eV. But absorption is strong just above that gap, so the transition across the least direct gap doesn't describe the edge.", "Up to 11 eV, the mean ε₂, smoothed by 0.1 eV, has peaks of 7.9 at 6.9 eV, 0.60 at 8.0 eV and 2.9 at 10.1 eV.", "The remaining notes are on the crystal's structure and ground state.", "Without a U, the gap in r²SCAN of a compound with moments on an open d shell can be several times too narrow."]}, "run_times": {"this_property": ["HSE06 single point with band energies (16 atoms, 3×3×3 k-mesh, bands at 4 k-points, spin-polarised): 36 s on 16 vCPUs (AMD EPYC).", "r²SCAN single point with independent-particle optics (16 atoms, 175 k-points, 131 bands, k·p interpolation between the k-points, spin-polarised): 35 s on 16 vCPUs (AMD EPYC).", "r²SCAN single point with independent-particle optics (16 atoms, 175 k-points, 1 k-point for the optics, 35 empty bands, spin-polarised): 13 s on 16 vCPUs (AMD EPYC).", "Together these used 22 vCPU-minutes."]}}